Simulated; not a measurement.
{"formula": "Tl4Ta2S11", "space_group": "P-1", "property": "each d shell's own U and V, and the gap and moments with them", "method": {"name": "linear response for U and V in r²SCAN, starting from the crystal as relaxed in r²SCAN+rVV10", "program": "dft", "settings": {"element": "Ta"}, "run_in": "r²SCAN+U+V", "as_run": ["The DFT code calculated U and V by linear response in r²SCAN, without spin and with no atom moved, and repeated that until they were self-consistent."], "by_quantity": ["band gap: r²SCAN with its own U and V"], "in_general": "U, the repulsion within a d shell, and V, that with the ligands' p shells, come from their occupations' response to shifted levels, self-consistently in r²SCAN, on the ground state's structure and magnetic order. A U belongs to its functional and orbitals, here the 2+ ions'. Gaps missed measured ones by 0.4 eV on average in chlorides, bromides and chalcogenides, and 1 in oxides. MnF₂'s is over 3 eV too narrow. The DFT code calculates the states, their responses and each U and V. Our own scripts take means, gaps and orbitals' shares from its outputs, and the middle of any V that it gives only as a range.", "caveats": ["U and V are calculated, but the orbitals on which they act were chosen here partly for giving gaps nearer to some measured ones, perhaps including this crystal's."]}, "notes": ["The DFT code calculated U and V by linear response in r²SCAN, without spin and with no atom moved, and repeated that until they were self-consistent."], "structure": {"cell": {"a": 7.716, "b": 8.872, "c": 13.251, "alpha": 73.02, "beta": 88.76, "gamma": 85.9}, "sites": [["Tl", "2i", 0.0035, 0.278, 0.3834], ["Tl", "2i", 0.2494, 0.5902, 0.9169], ["Tl", "2i", 0.2819, 0.0278, 0.9316], ["Tl", "2i", 0.4347, 0.2391, 0.522], ["Ta", "2i", 0.1644, 0.8887, 0.3105], ["Ta", "2i", 0.3824, 0.631, 0.198], ["S", "2i", 0.0295, 0.3208, 0.616], ["S", "2i", 0.0966, 0.9337, 0.7484], ["S", "2i", 0.1028, 0.5589, 0.1532], ["S", "2i", 0.1081, 0.8003, 0.1318], ["S", "2i", 0.1322, 0.1381, 0.1693], ["S", "2i", 0.2296, 0.9593, 0.4571], ["S", "2i", 0.2307, 0.5989, 0.3903], ["S", "2i", 0.3826, 0.5156, 0.685], ["S", "2i", 0.4583, 0.3467, 0.257], ["S", "2i", 0.4666, 0.8675, 0.2465], ["S", "2i", 0.4813, 0.2994, 0.9636]], "relaxed_in": "r²SCAN+rVV10", "starting_structure": "a measured one from the Crystallography Open Database"}, "values": {"mean_U_by_linear_response_in_r²SCAN_in_eV": 2.97, "mean_V_to_the_ligands_by_linear_response_in_r²SCAN_in_eV": 0.27, "band_gap_by_r²SCAN+U+V_in_eV": 1.85, "band_gap_by_r²SCAN+U_with_its_own_U_and_no_V_in_eV": 1.79, "largest_moment_of_an_atom_by_r²SCAN+U+V_in_μB": 0}, "notes_on_the_results": {"notes": ["U: Ta1 2.97 and Ta2 2.96 eV. V: Ta–S 0.40 eV at 2.28 Å and 0.23 eV at 2.75 Å, with 0.15 to 0.37 eV at lengths between.", "Raising the d levels of one Ta atom drives electrons out of its shell at 0.610 per eV with the potential held, and at 0.220 once the other electrons have responded. U is roughly the difference of those two rates' reciprocals.", "Occupations of the natural d orbitals, out of 1: Ta1, 3.26 electrons, 0.39, 0.37 × 2, 0.26, 0.24 of each spin; Ta2, 3.25 electrons, 0.39 × 2, 0.37, 0.25, 0.23 of each spin.", "Band gap: U and V give 1.85 eV, the same U alone gives 1.79 eV, and plain r²SCAN gives 1.60 eV.", "Within 0.3 eV of the k-mesh's band edges, the valence band is 83% S p, and the conduction band 38% S p, 36% Ta d and 26% other orbitals. Here d is counted on the 2+ ions' orbitals, and the other orbitals are all the rest, such as s bands and the other cations' empty shells."]}, "run_times": {"this_calculation": ["r²SCAN+U+V self-consistent Hubbard parameters by DFPT with ground states and bands (34 atoms, 2 k-points, 4-point q-mesh): 18 min on 32 vCPUs (AMD EPYC)."]}}